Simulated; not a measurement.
{"subject": "A step of wet etching: the Zr–O bond of Zr(OH)₂F–OZr(OH)₃, attacked in water by OH⁻, with 3 further water molecules", "context": "The cluster is a free molecule that stands for one site of ZrO₂, with no lattice to hold it. A metal starts with at most four neighbours here, fewer than it has in many solids, and so may react far more easily than its film. Its levels include its uptake of water, which is taken to be fast, so they aren't like for like with a nonmetal's. It can take up only the case's own few waters, which it shares with any second metal, so it may still have too few. The etchant is met in TMAH, KOH and ammonia baths. Clusters and etchants are crossed systematically, so this needn't be a workable etch, and one step's rate isn't a film's etch rate.", "cluster_smiles": "[OH][Zr]([OH])([OH])[O:2][Zr:1]([OH])([OH])[F]", "etchant_smiles": "[OH-:3]", "numbered_atoms": "1 is the centre, 2 leaves it, and 3 or an atom like it attacks. Protons on N, O, S and halogens are free to move, so the names are of the starting forms.", "total_charge": -1, "method": {"search": "A learned potential (OrbMol-v2), with a correction for the solvent that we fitted to DFT, searched at random for the complexes, intermediates and saddles, with protons passing directly or by way of the other molecules. It kept only paths on which the named etchant breaks the named bond, though a water may bind the centre too, and which leave the cluster's other bonds whole. So an attack by another of the molecules, on another bond or on a capping group may be faster. It also left out structures with a further bridge to a metal, which can be much lower. Most of that search ran on a quicker network that we taught to copy the potential, which then refined the lowest. A second search tried more of the waters on each metal, and other ways of sharing them and their protons, at the minima and saddles of the likelier paths, and a third did so again at those that then seemed to decide the barrier. DFT converged those that seemed clearly lower, and ωB97M-V chose among them. B3LYP-D4 binds each of a metal's ligands about 10 kJ/mol more weakly than ωB97M-V. That, and its liking for H₃O⁺, were then allowed for in choosing those forms, the paths and the side wells. All structures are closed shells, so no path by way of radicals, or of the solid's own electrons and holes, was searched.", "structures_and_vibrations": "B3LYP-D4 in PySCF, in a C-PCM continuum of water with SMD's radii (but at least 2 Å for metals), then converged the lowest candidates, followed each saddle downhill to both its ends by relaxations in short steps, and gave the vibrations, by differences of its forces. Its basis is def2-SVP on H to F, and def2-TZVP on heavier atoms without the main groups' f functions, with diffuse functions on N, chalcogens and halogens. Every structure, vibration and energy here is from DFT or beyond. ", "energies": "Final energies are single points by PySCF, in the def2-TZVPD basis with density fitting, in SMD's continuum of water at 25 °C, with SMD18's radii for Br and I and at least 2 Å for each metal. Elements past Kr have def2's scalar-relativistic core potentials, and there is no other relativity, no spin–orbit coupling and no counterpoise correction. The second continuum is C-PCM, with 1.2 times the van der Waals radii (1.32 Å for H, and at least 2.4 Å for metals) and no surface tensions. The values in a vacuum are on the same structures. There most ions with two or more negative charges don't bind their last electrons, which only the basis holds in. CCSD(T) is a composite estimate of its basis limit in a vacuum, with ωB97M-V's solvation energy added: Hartree–Fock in quadruple zeta, MP2's correlation extrapolated from triple and quadruple zeta (both by PySCF), and Psi4's DLPNO-CCSD(T) less its local MP2 in triple zeta, with its normal cut-offs, but for a tight one on pairs and looser ones on triples. The bases are jun-cc-pV(n+d)Z for H, B to F and Al to Cl, cc-pwCVnZ for the d block, and aug-cc-pwCVnZ less its highest diffuse shell for the heavier p block, with core potentials from Cu on. The d block's outer cores and the heavier p block's d shells are correlated, and other cores are frozen. On 14 small reactions of ours, the local approximation was 0.014 eV (0.6% of their mean size) from canonical CCSD(T) on average, and at most 0.04 eV (3%), and bound every complex a little too weakly.", "charges_and_bond_orders": "Charges, Wiberg's bond orders (both in intrinsic atomic orbitals) and frontier levels are ωB97M-V's in SMD. Atoms are numbered by their lines in that point's own structure, and angles are in degrees.", "free_energies": "A free energy adds to each method's energy the zero-point and thermal terms of a rigid rotor and harmonic oscillator, with Grimme's free-rotor entropy for soft modes, at 1 mol/L. Each state is the lowest arrangement that was found for it, with no symmetry number or entropy of conformers, so values are for one bond. Changes of conformer and of hydrogen bonds, the moves of protons away from an intermediate's centre or within the reactants' and products' complexes, and a metal's uptake of water are all taken to be fast.", "barriers_and_rates": "The barrier is the largest rise in free energy along the path, from the separate reactants, their complex, or any intermediate that is reached before that rise's top. B3LYP-D4, with estimated thermal terms, judges which minima off the path are so reached. But where such a minimum seemed deep enough to raise the barrier, and its way in lay within about 30 kJ/mol of that top, ωB97M-V at 25 °C settles it for all methods. Every method's barrier is along the path that is lowest by ωB97M-V, which needn't be its own lowest. Rates are Eyring's, with no tunnelling or recrossing. The continuum is that of pure water at 25 °C at every temperature, which is a rough stand-in for a hot or concentrated bath, and its own entropy is counted in the energy. Bringing molecules together costs a gas's entropy here, so a barrier from the separate reactants probably grows too fast with temperature, by roughly 15 kJ/mol in 100 K, and these rates give no reliable activation energy."}, "known_errors": "These calculations missed their check against measurements, in every method. On 31 measured rates of molecules in water, ωB97M-V's barriers are 13 kJ/mol (17%) off on average, which is over a hundredfold in rate. It orders 49 of 53 clearly different pairs of molecules' rates rightly, but its differences are about as far off as the measured ones are large. Against 19 etch rates of Si, Ge and their compounds, each taken as one site's barrier, it's 27 kJ/mol (30%) off, and orders only 16 of 21 clear pairs rightly, so it doesn't predict selectivities. Its 22 activation energies are 30 kJ/mol (51%) too low on average. No molecule tested an oxidation, fluoride's attack on Si, or any bond of Si or Ge but Si–O, and nothing tested HfO₂, ZrO₂, a low-k film or any III–V compound but AlN. For metals, ωB97M-V's barriers are 15 kJ/mol (29%) too low on average for eight exchanges on dissolved Al and Ga. Against nine etch rates of metals' oxides they are 44 (54%) too low, and order only 8 of 14 clear pairs rightly. Water's own path also runs in such a bath, so a barrier above water's doesn't mean that this etchant slows the step. In our own tests, three new searches in place of the one, with an earlier and less thorough way of following them up, moved 102 barriers by 4 kJ/mol (6%) on average, 13 of them by over 10, and by at most 26. Converging and vibrating the structures again in a triple-zeta basis on every atom moved 21 smaller cases' barriers by 1.2 kJ/mol (1.4%) on average, and by at most 4. The forces leave out the grid's response. Adding it, on a finer grid, moved 34 structures' free energies by 0.3 kJ/mol on average (0.4% of a typical barrier), and by at most 3.", "separate_reactants": {"about": "The zero of every level is the cluster alone at 1 mol/L, and the etchant together with its waters at 1 mol/L, each in the continuum. Its metal has taken up no more water there, so the other levels include any that it then binds.", "cluster": {"centre": "Zr6", "centre's_charge": 1.89, "centre's_neighbours": [{"atoms": "Zr6–O5", "group": "O(Zr), which leaves", "length_ang": 1.962, "bond_order": 0.92, "charge": -0.83, "hydrogen_bonds_accepted": 0}, {"atoms": "Zr6–O7", "group": "OH", "length_ang": 1.972, "bond_order": 0.91, "charge": -0.87, "hydrogen_bonds_accepted": 0, "angle_from_the_leaving_atom": 101}, {"atoms": "Zr6–O8", "group": "OH", "length_ang": 1.987, "bond_order": 0.87, "charge": -0.87, "hydrogen_bonds_accepted": 0, "angle_from_the_leaving_atom": 110}, {"atoms": "Zr6–F9", "group": "F", "length_ang": 1.979, "bond_order": 0.69, "charge": -0.58, "hydrogen_bonds_accepted": 0, "angle_from_the_leaving_atom": 112}], "highest_filled_eV": -11.0, "lowest_empty_eV": 0.505, "imaginary_modes_counted_as_real_per_cm": ["44i"]}, "etchant_with_its_waters": {"molecules": "OH⁻ + 3 H₂O", "highest_filled_eV": -9.85}}, "mechanism": "hydrolysis, in which the metal's uptake of water isn't counted as a step of its own", "lowest_path_found": [{"point": "the reactants' complex", "molecules": "Zr₂H₁₂O₁₀F⁻", "free_energy_at_25_C_kJ_per_mol": {"ωB97M-V": -133.1, "PBE0-D3(BJ)": -97.4, "r²SCAN-D4": -120.3, "LC-ωPBE-D3(BJ)": -123.3, "ωB97M-V in C-PCM": -196.1}, "energy_without_thermal_terms_by_ωB97M-V_kJ_per_mol": -209.0, "centre": "Zr6", "centre's_charge": 1.75, "centre's_neighbours": [{"atoms": "Zr6–O5", "group": "OH(Zr), which leaves", "length_ang": 2.182, "bond_order": 0.46, "charge": -0.84, "hydrogen_bonds_accepted": 0}, {"atoms": "Zr6–O7", "group": "OH", "length_ang": 2.101, "bond_order": 0.6, "charge": -0.88, "hydrogen_bonds_accepted": 1, "angle_from_the_leaving_atom": 84}, {"atoms": "Zr6–O8", "group": "OH", "length_ang": 2.026, "bond_order": 0.81, "charge": -0.89, "hydrogen_bonds_accepted": 0, "angle_from_the_leaving_atom": 98}, {"atoms": "Zr6–F9", "group": "F", "length_ang": 2.037, "bond_order": 0.59, "charge": -0.63, "hydrogen_bonds_accepted": 0, "angle_from_the_leaving_atom": 87}, {"atoms": "Zr6–O10", "group": "OH", "length_ang": 2.025, "bond_order": 0.81, "charge": -0.88, "hydrogen_bonds_accepted": 0, "angle_from_the_leaving_atom": 162}, {"atoms": "Zr6–O13", "group": "OH₂", "length_ang": 2.306, "bond_order": 0.31, "charge": -0.76, "hydrogen_bonds_accepted": 0, "angle_from_the_leaving_atom": 79}]}, {"point": "saddle 1", "what": "Between the two ends of its descents, Zr6–O5 breaks.", "unstable_mode_per_cm": "91i", "that_mode_mostly_changes": ["O5–Zr6"], "free_energy_at_25_C_kJ_per_mol": {"ωB97M-V": -81.6, "PBE0-D3(BJ)": -52.1, "r²SCAN-D4": -74.0, "LC-ωPBE-D3(BJ)": -71.4, "ωB97M-V in C-PCM": -137.3}, "energy_without_thermal_terms_by_ωB97M-V_kJ_per_mol": -165.0, "centre": "Zr6", "centre's_charge": 1.8, "centre's_neighbours": [{"atoms": "Zr6–O5", "group": "OH(Zr), which leaves", "length_ang": 3.116, "bond_order": 0.07, "charge": -0.9, "hydrogen_bonds_accepted": 0}, {"atoms": "Zr6–O7", "group": "OH", "length_ang": 2.088, "bond_order": 0.62, "charge": -0.87, "hydrogen_bonds_accepted": 1, "angle_from_the_leaving_atom": 77}, {"atoms": "Zr6–O8", "group": "OH", "length_ang": 2.087, "bond_order": 0.62, "charge": -0.88, "hydrogen_bonds_accepted": 1, "angle_from_the_leaving_atom": 83}, {"atoms": "Zr6–F9", "group": "F", "length_ang": 2.022, "bond_order": 0.63, "charge": -0.61, "hydrogen_bonds_accepted": 0, "angle_from_the_leaving_atom": 81}, {"atoms": "Zr6–O10", "group": "OH", "length_ang": 1.995, "bond_order": 0.87, "charge": -0.86, "hydrogen_bonds_accepted": 0, "angle_from_the_leaving_atom": 173}, {"atoms": "Zr6–O13", "group": "OH", "length_ang": 2.054, "bond_order": 0.7, "charge": -0.9, "hydrogen_bonds_accepted": 1, "angle_from_the_leaving_atom": 61}]}, {"point": "the products' complex", "molecules": "ZrH₇O₅F + ZrH₅O₅⁻", "free_energy_at_25_C_kJ_per_mol": {"ωB97M-V": -91.0, "PBE0-D3(BJ)": -64.9, "r²SCAN-D4": -84.1, "LC-ωPBE-D3(BJ)": -81.3, "ωB97M-V in C-PCM": -148.7}, "energy_without_thermal_terms_by_ωB97M-V_kJ_per_mol": -165.3, "centre": "Zr6", "centre's_charge": 1.71, "centre's_neighbours": [{"atoms": "Zr6–O5", "group": "OH(Zr), which leaves", "length_ang": 4.341, "bond_order": 0, "charge": -0.86, "hydrogen_bonds_accepted": 1}, {"atoms": "Zr6–O7", "group": "OH", "length_ang": 2.028, "bond_order": 0.81, "charge": -0.89, "hydrogen_bonds_accepted": 0}, {"atoms": "Zr6–O8", "group": "OH", "length_ang": 1.984, "bond_order": 0.9, "charge": -0.88, "hydrogen_bonds_accepted": 0}, {"atoms": "Zr6–F9", "group": "F", "length_ang": 2.043, "bond_order": 0.56, "charge": -0.64, "hydrogen_bonds_accepted": 0}, {"atoms": "Zr6–O10", "group": "OH", "length_ang": 2.034, "bond_order": 0.78, "charge": -0.9, "hydrogen_bonds_accepted": 0}, {"atoms": "Zr6–O12", "group": "OH₂", "length_ang": 2.322, "bond_order": 0.3, "charge": -0.74, "hydrogen_bonds_accepted": 0}, {"atoms": "Zr6–O13", "group": "OH₂", "length_ang": 2.297, "bond_order": 0.32, "charge": -0.75, "hydrogen_bonds_accepted": 0}]}], "barrier": {"at_25_C_kJ_per_mol": {"ωB97M-V": 51.5, "PBE0-D3(BJ)": 45.3, "r²SCAN-D4": 46.3, "LC-ωPBE-D3(BJ)": 51.9, "ωB97M-V in C-PCM": 58.8}, "range_over_the_methods_kJ_per_mol": 13.5, "that_range_as_percent_of_ωB97M-V's_barrier": 26, "by_ωB97M-V_it_runs": "from the reactants' complex to saddle 1", "its_parts_by_ωB97M-V_kJ_per_mol": {"energy_in_a_vacuum": 55.2, "the_continuum": -11.3, "zero_point_energy": 3.9, "thermal_enthalpy": -3.9, "minus_T_times_entropy": 7.6}, "the_same_rise_by_the_structures'_B3LYP-D4_kJ_per_mol": 51.0}, "rates": [{"celsius": 25, "barrier_by_ωB97M-V_kJ_per_mol": 51.5, "log10_of_the_rate_per_second_with_1_mol_per_L_of_etchant": {"ωB97M-V": 3.8, "PBE0-D3(BJ)": 4.9, "r²SCAN-D4": 4.7, "LC-ωPBE-D3(BJ)": 3.7, "ωB97M-V in C-PCM": 2.5}}, {"celsius": 80, "barrier_by_ωB97M-V_kJ_per_mol": 52.9, "log10_of_the_rate_per_second_with_1_mol_per_L_of_etchant": {"ωB97M-V": 5.0, "PBE0-D3(BJ)": 6.0, "r²SCAN-D4": 5.8, "LC-ωPBE-D3(BJ)": 5.0, "ωB97M-V in C-PCM": 4.0}}], "net_reaction": {"about": "That bond's reaction with the neutral reagent, between separate molecules in the continuum with no explicit water, each at 1 mol/L but for water, which is pure. Against eight measured equilibria, ωB97M-V's net reactions are 28 kJ/mol (109%) too favourable for the four in which HF replaces a borate's OH, and 6 (47%) off on average for the rest.", "smiles": "O + [OH][Zr]([OH])([OH])[O][Zr]([OH])([OH])[F] >> [OH][Zr]([OH])([OH])[F] + [OH][Zr]([OH])([OH])[OH]", "free_energy_at_25_C_kJ_per_mol": {"ωB97M-V": 5.2, "PBE0-D3(BJ)": 8.4, "r²SCAN-D4": 8.3, "LC-ωPBE-D3(BJ)": 5.6, "CCSD(T)": 15.4, "ωB97M-V in C-PCM": 0.3}, "energy_without_thermal_terms_by_ωB97M-V_kJ_per_mol": 40.0}, "starts_in_the_search": 11920, "series": ["M(OH)₂F–OM(OH)₃, in which what changes is the element M", "Zr(OH)₂F–OZr(OH)₃ with each etchant"], "structures_ang": {"the separate cluster": ["O -1.577 0.491 2.424", "Zr -0.079 -0.355 1.436", "O 1.293 -1.060 2.689", "O -0.789 -1.814 0.250", "O 0.765 0.871 0.144", "Zr 0.902 0.878 -1.814", "O 0.006 -0.820 -2.263", "O -0.091 2.435 -2.547", "F 2.786 0.893 -2.419", "H -2.021 1.339 2.286", "H 1.178 -1.273 3.626", "H -0.999 -2.724 0.506", "H -0.352 -1.340 -1.506", "H -1.022 2.478 -2.811"], "the reactants' complex": ["O -0.572 -1.808 2.577", "Zr -1.576 -0.830 1.084", "O -2.973 -2.267 0.743", "O -2.044 0.247 -0.679", "O 0.181 0.521 1.003", "Zr 1.694 1.338 -0.342", "O 1.669 -0.596 -1.163", "O 3.316 1.017 0.829", "F 1.376 3.125 0.582", "O 2.594 2.138 -1.970", "O -2.684 0.320 2.334", "O -0.274 -2.070 -0.408", "O -0.233 1.787 -1.525", "H 0.377 -1.832 2.754", "H -2.914 -3.006 0.122", "H -2.599 -0.171 -1.352", "H 2.014 -0.770 -2.050", "H 3.833 0.200 0.839", "H 2.222 2.409 -2.819", "H -3.279 1.024 2.042", "H 0.432 0.733 1.916", "H 0.084 -2.889 -0.032", "H 0.530 -1.532 -0.745", "H -1.014 1.167 -1.250", "H -0.164 1.747 -2.490"], "saddle 1": ["O -0.010 1.941 3.174", "Zr 0.435 0.274 2.092", "O 2.426 0.338 2.579", "O -0.172 -1.091 3.470", "O -1.254 0.324 0.948", "Zr -1.327 -0.335 -2.097", "O -0.486 -2.052 -1.258", "O 0.618 0.421 -2.044", "F -3.140 -1.057 -1.569", "O -1.542 -0.582 -4.065", "O 1.212 1.467 0.256", "O 1.013 -1.548 0.781", "O -1.944 1.524 -1.479", "H -0.877 2.367 3.119", "H 3.196 0.630 2.075", "H -0.081 -2.048 3.368", "H -1.075 -2.795 -1.061", "H 1.345 -0.185 -2.252", "H -0.940 -0.229 -4.736", "H 2.157 1.681 0.248", "H -1.536 0.982 0.285", "H 0.441 -1.771 -0.032", "H 1.938 -1.635 0.511", "H -1.392 2.299 -1.656", "H 0.996 1.082 -0.659"], "the products' complex": ["O -1.035 3.810 0.572", "Zr 0.005 2.146 1.016", "O 0.707 3.036 2.724", "O 1.109 0.492 1.700", "O -1.665 0.927 0.966", "Zr 0.159 -2.251 -1.361", "O 1.754 -3.150 -2.232", "O 0.553 -0.353 -1.783", "F -0.249 -3.901 -0.229", "O -1.192 -2.670 -2.822", "O 1.109 2.134 -0.706", "O -1.625 -1.430 -0.123", "O 1.318 -1.791 0.569", "H -1.362 4.690 0.790", "H 0.424 3.945 2.896", "H 1.591 0.480 2.537", "H 2.453 -2.675 -2.702", "H 0.777 0.535 -1.427", "H -2.065 -2.264 -2.902", "H 0.963 2.829 -1.364", "H -2.518 1.340 0.767", "H -1.631 -0.511 0.308", "H -2.031 -2.037 0.513", "H 1.236 -0.875 1.027", "H 1.213 -2.458 1.264"]}, "run_times": ["search by a learned potential (OrbMol-v2) plus a model of solvation (25 atoms): 709 s on 32 vCPUs (AMD EPYC).", "convergence of saddles, with the descents to their ends, by B3LYP-D4 in C-PCM water, in PySCF, 2 runs (25 atoms): 719 to 757 s each on 16 vCPUs (AMD EPYC, Intel Xeon).", "relaxation of the lowest candidates by B3LYP-D4 in C-PCM water, in PySCF, 3 runs (25 atoms): 436 to 610 s each on 16 vCPUs (AMD EPYC).", "search by a learned potential (OrbMol-v2) plus a model of solvation, 5 runs (11 to 25 atoms): 132 to 1,016 s each on 16 vCPUs (AMD EPYC).", "vibrations by B3LYP-D4 in C-PCM water, in PySCF, 3 runs (25 atoms): 572 to 1,026 s each on 32 vCPUs (AMD EPYC, Intel Xeon).", "def2-TZVPD single points in PySCF, in four functionals in SMD water, and in ωB97M-V also in C-PCM and a vacuum, 5 runs (25 atoms): 775 to 965 s each on 8 vCPUs (AMD EPYC, Intel Xeon).", "relaxation of the lowest candidates by B3LYP-D4 in C-PCM water, in PySCF (14 atoms): 318 s on 8 vCPUs (AMD EPYC).", "vibrations by B3LYP-D4 in C-PCM water, in PySCF (14 atoms): 201 s on 16 vCPUs (AMD EPYC).", "relaxation of the lowest candidates by B3LYP-D4 in C-PCM water, in PySCF, 4 runs (3 to 11 atoms): 17 to 136 s each on 4 vCPUs (AMD EPYC).", "vibrations by B3LYP-D4 in C-PCM water, in PySCF, 4 runs (3 to 11 atoms): 7 to 133 s each on 4 vCPUs (AMD EPYC).", "search by a learned potential (OrbMol-v2) plus a model of solvation, 3 runs (3 to 9 atoms): 10 to 240 s each on 4 vCPUs (AMD EPYC).", "def2-TZVPD single points in PySCF, in four functionals in SMD water, and in ωB97M-V also in C-PCM and a vacuum, 5 runs (3 to 14 atoms): 18 to 494 s each on 4 vCPUs (AMD EPYC)."]}